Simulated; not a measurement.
{"formula": "Co3O4", "space_group": "Fd-3m", "property": "Bader charges", "method": {"name": "r²SCAN+U (U = 2.3 eV on Co), with Bader's analysis of the density", "program": "our DFT code", "known_error": "In our tests on over 100 crystals, our DFT code's and VASP's mean charges of an element differed by 0.01 e in the median, and by about 0.3 e at most, in perchlorates, where our DFT code's match a calculation with all the electrons."}, "notes": ["Sites are numbered by element in the order of the structure's list, and are given only where an element's atoms differ by 0.05 e or more.", "A Bader charge is not an oxidation state: in a salt it's usually smaller, and in an alloy it also counts how the atoms share the space.", "Our own script averages the atoms' charges, and gives any maximum of the density on a bond between two like atoms of a non-metal or metalloid to those atoms.", "The remaining notes are on the crystal's structure and ground state.", "In our tests on oxides, the gap in r²SCAN with a U missed measured ones by 0.5 eV on average, and was about as often too wide as too narrow.", "r²SCAN+U can choose the wrong magnetic order, or give one to a crystal that really has none."], "values": {"mean_charges_e": {"Co": 1.47, "O": -1.1}, "charges_of_unlike_sites_e": {"Co1": 1.38, "Co2": 1.51}, "mean_basin_volumes_Å3": {"Co": 8.3, "O": 10.3}}, "structure": {"origin_choice": 2, "cell": {"a": 8.084}, "sites": [["Co", "8a", 0.125, 0.125, 0.125], ["Co", "16d", 0.5, 0.5, 0.5], ["O", "32e", 0.2639, 0.2639, 0.2639]], "relaxed_in": "r²SCAN+U (U = 2.3 eV on Co)", "starting_structure": "a measured one from the Crystallography Open Database"}, "ground_state": {"method": "r²SCAN+U", "program": "our DFT code", "energy_above_hull_meV_per_atom": 0, "magnetic_order": "antiferromagnetic"}, "run_times": {"this_property": ["Our DFT code, r²SCAN+U single point with Bader charges (28 atoms, 256 k-points, spin-polarised): 43 s on 16 vCPUs (AMD EPYC)."]}}